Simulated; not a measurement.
{"formula": "Mg8Ir2In", "space_group": "Cm", "property": "plasma frequency and Fermi velocity", "method": {"name": "r²SCAN", "program": "The DFT code and BoltzTraP2 26.3.1", "known_error": "In our tests on 28 metals, its plasma frequencies missed the measured ones by 13% in the median and were mostly too high, most of all in the magnets Fe and FeSn, at 1.7 and 2.6 times the measured."}, "notes": ["BoltzTraP2 interpolated the bands from 2192 irreducible k-points. The sums over the Fermi surface are at 300 K, without spin–orbit coupling. The plasma frequency is Drude's, unscreened. All electrons are taken to have one mean free path λ, which isn't calculated. Correlations that make electrons heavier are left out."], "values": {"plasma_frequency_eV": 4.0, "rms_fermi_velocity_1e5_m_per_s": 5.81, "resistivity_times_mean_free_path_1e-16_ohm_m2": 18.9, "lowest_plasma_frequency_eV": 3.59, "highest_plasma_frequency_eV": 4.4, "resistivity_times_mean_free_path_along_best_axis_1e-16_ohm_m2": 15.5, "resistivity_times_mean_free_path_along_worst_axis_1e-16_ohm_m2": 22.7}, "structure": {"cell": {"a": 7.773, "b": 14.199, "c": 4.683, "beta": 124.63}, "sites": [["Mg", "2a", 0, 0, 0], ["Mg", "2a", 0.2619, 0, 0.7058], ["Mg", "4b", 0.1006, 0.3808, 0.6591], ["Mg", "4b", 0.3971, 0.2007, 0.973], ["Mg", "4b", 0.443, 0.3242, 0.5164], ["Ir", "4b", 0.1912, 0.1638, 0.2755], ["In", "2a", 0.7057, 0, 0.2495]], "relaxed_in": "r²SCAN", "starting_structure": "a calculated one from the Alexandria database"}, "ground_state": {"method": "r²SCAN", "program": "dft", "energy_above_hull_meV_per_atom": 84, "magnetic_order": "none"}, "notes_on_the_results": {"notes": ["The plasma frequency is 4.40 eV along c, 3.96 normal to the bc plane and 3.59 along b, with a root mean square of 4.00. On their own k-mesh, these sums have 0.35 states per eV and atom at the Fermi level.", "The resistivity times λ is 15.5 × 10⁻¹⁶ Ω m² at 3° from c, 20.0 at 3° from the normal to the bc plane and 22.7 along b, with a harmonic mean of 18.9."]}, "run_times": {"this_property": ["r²SCAN single point with band energies, 8 runs (11 atoms, 250 k-points): from 17 s (bands at 298 k-points) to 77 s (bands at 320 k-points) on 16 vCPUs, summing to 6.8 min.", "BoltzTraP2, band interpolation and Boltzmann transport, 4 runs (11 atoms, 6 bands): from 4 s (118 irreducible k-points) to 27 s (2,192 irreducible k-points) on 4 vCPUs (Intel Xeon), summing to 45 s.", "Together these used 1.9 vCPU-hours."]}}